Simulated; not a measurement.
{"formula": "Tl2PmYSe4", "space_group": "P2/m", "property": "orbital make-up of the electronic states", "method": {"name": "r²SCAN+rVV10, with Löwdin's projections of the states", "program": "our DFT code", "known_error": "In our tests on 61 crystals, our DFT code and VASP agreed within 0.05 eV on a centre and 1 point on a share nine times in ten, but another choice of orbitals often changes a share by 10 to 60% of itself, and typically moves a centre by 0.1 eV, or by 0.3 for an early metal's d and 0.7 for a metal's p."}, "notes": ["Our DFT code projects the states on free atoms' orbitals, made orthogonal by Löwdin's method, and our own script averages over energy, so counts and shares are approximate.", "A shell's centre is the mean energy of the middle 80% of its filled states, over all its element's atoms, and its marks are the means around their 10% and 90% points. Its count includes its share of the bonds, so a formally empty shell has one too.", "Energies are from the valence-band top, and states are counted down to −17 eV. A shell may have gaps between its marks, so its centre is a mean and needn't be a level. Weight in a distant band can pull a mark far out, and the centre too.", "The shares of the highest filled and the lowest empty state are means over any states that are degenerate with them. Those within 0.3 eV can differ, since a flatter band nearby can outweigh that state.", "The rest of the states lies in shells that aren't named, such as most elements' outer s, or in no orbital, as between the atoms. Most metals' empty p shells aren't projected on, so their neighbours' counts and shares take in part of that weight.", "The d shells of Pm and Y are wide enough to take in part of the neighbours' states, so their weight in the filled states can be too high.", "These states are calculated without spin–orbit coupling, which would split Se 4p and Tl 6p.", "The remaining notes are on the crystal's structure and ground state.", "Pm is calculated as trivalent, with its 4f electrons held in the core, so their moment and levels are left out. Its PAW file is pslibrary's, regenerated with an added f projector that was set by agreement with VASP.", "The gap in r²SCAN+rVV10 is typically 20 to 30% too narrow, by our tests.", "The ground state's values with spin–orbit coupling are our DFT code's without it, plus the changes that VASP finds in r²SCAN, since our DFT code can't add it with our PAW files that hold 4f electrons in the core."], "values": {"filled_shells": {"Tl 6s": {"electrons_per_atom": 1.9, "centre_eV": -4.93, "lower_mark_eV": -6.3, "upper_mark_eV": -1.5}, "Tl 6p": {"electrons_per_atom": 0.9, "centre_eV": null, "lower_mark_eV": null, "upper_mark_eV": -2.2}, "Pm 5d": {"electrons_per_atom": 1.8, "centre_eV": null, "lower_mark_eV": null, "upper_mark_eV": -1.7}, "Y 4d": {"electrons_per_atom": 1.7, "centre_eV": null, "lower_mark_eV": null, "upper_mark_eV": -1.7}, "Se 4p": {"electrons_per_atom": 4.7, "centre_eV": -2.62, "lower_mark_eV": -4.3, "upper_mark_eV": -1.5}}, "shares_within_0.3_eV_of_the_valence_band_top_percent": {"Se 4p": 74, "Tl 6s": 21, "Tl 6p": 1, "Pm 5d": 1, "Y 4d": 1, "the rest": 2}, "shares_within_0.3_eV_of_the_conduction_band_bottom_percent": {"Pm 5d": 43, "Y 4d": 34, "Se 4p": 11, "Tl 6p": 3, "the rest": 9}, "shares_of_the_highest_filled_state_percent": {"Se 4p": 76, "Tl 6s": 22, "the rest": 2}, "shares_of_the_lowest_empty_state_percent": {"Y 4d": 42, "Pm 5d": 38, "Se 4p": 10, "the rest": 10}}, "structure": {"cell": {"a": 7.265, "b": 4.193, "c": 8.055, "beta": 107.48}, "sites": [["Tl", "1a", 0, 0, 0], ["Tl", "1e", 0.5, 0.5, 0], ["Pm", "1f", 0, 0.5, 0.5], ["Y", "1g", 0.5, 0, 0.5], ["Se", "2m", 0.2425, 0, 0.7105], ["Se", "2n", 0.2696, 0.5, 0.2922]], "relaxed_in": "r²SCAN+rVV10", "starting_structure": "a calculated one from the Alexandria database"}, "ground_state": {"method": "r²SCAN+rVV10", "program": "our DFT code", "energy_above_hull_meV_per_atom": 3, "magnetic_order_without_4f_moments": "none"}, "notes_on_the_results": {"notes": ["Part of Tl 6p lies far down, among the s bands, which pull its lower mark down to −12.8 eV, and can pull its centre too, which comes out at −4.85 eV, so neither is given as a value.", "Part of Pm 5d lies far down, among the s bands, which pull its lower mark down to −11.2 eV, and can pull its centre too, which comes out at −3.52 eV, so neither is given as a value.", "Part of Y 4d lies far down, among the s bands, which pull its lower mark down to −11.4 eV, and can pull its centre too, which comes out at −3.53 eV, so neither is given as a value."]}, "run_times": {"this_property": ["Our DFT code, r²SCAN+rVV10 single point with density of states (8 atoms, 96 k-points, 832-point k-mesh for the density of states): 39 s on 16 vCPUs (Intel Xeon)."]}}